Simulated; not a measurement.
{"formula": "Bi8Te9", "space_group": "R-3m", "property": "Seebeck coefficient against doping and temperature", "of": {"carriers": "holes"}, "method": {"name": "Boltzmann equation at a constant relaxation time, on r²SCAN's bands with spin–orbit coupling and without rVV10", "program": "The DFT code and BoltzTraP2 26.3.1", "known_error": "In our tests on six undoped semimetals at 300 K, it had the wrong sign in four, and missed the measured coefficients by 9 to 177 μV/K. In later tests with the DFT code on ScAs and WSi₂, whose bands overlap by over 1 eV, it had the right signs, and missed their small coefficients by up to 7 μV/K. Our only test on a doped crystal whose bands overlap by over 0.1 eV in r²SCAN was Cu₃SbSe₄, which is really a semiconductor, and there it missed measured coefficients by up to 340 μV/K. Our checks add no k-points between the lines that a note describes, so a value can occasionally be off by several times what they show, above all where many bands cross near an edge, as in a supercell."}, "notes": ["Each mass is that of one parabolic band with as many holes and the same conductivity or Seebeck coefficient. Those are of the holes alone, and count the undoped crystal's own among them.", "While one sign of carrier conducts, the coefficient depends on how the relaxation time changes with energy, and not on its length. The second set of values has scattering in proportion to the density of states, which in doped crystals missed measurements by more, nearly always falling short, and sometimes had the wrong sign. Among undoped semimetals it had the measured sign in CoSi, NbP, NbAs, TaAs and ScAs, but on r²SCAN's bands not in Fe₂VAl.", "Doping only moves the Fermi level in the static crystal's bands, which is crude at 10²¹ per cm³. Phonon drag and polarons are left out, and whether the crystal can be so doped or so heated isn't calculated."], "caution": "Some of these results are doubtful; see the notes after them.", "structure": {"cell": {"a": 4.414, "c": 105.661}, "sites": [["Bi", "6c", 0, 0, 0.1176], ["Bi", "6c", 0, 0, 0.1745], ["Bi", "6c", 0, 0, 0.3526], ["Bi", "6c", 0, 0, 0.4126], ["Te", "3a", 0, 0, 0], ["Te", "6c", 0, 0, 0.0632], ["Te", "6c", 0, 0, 0.2348], ["Te", "6c", 0, 0, 0.298], ["Te", "6c", 0, 0, 0.4672]], "relaxed_in": "r²SCAN+rVV10", "starting_structure": "a calculated one from the Materials Project"}, "values": {"net_doping_per_cm3": [1e+18, 1e+19, 1e+20, 1e+21], "seebeck_coefficient_microvolt_per_K": {"300 K": [36, 37, 25, 22], "600 K": [-5, -2, 13, 40], "900 K": [-40, -38, -18, 49]}, "seebeck_coefficient_with_scattering_by_density_of_states_microvolt_per_K": {"300 K": [15, 14, -14, -2], "600 K": [-25, -25, -22, -13], "900 K": [-36, -36, -34, -21]}, "seebeck_coefficient_by_axis_microvolt_per_K": {"a": {"300 K": [38, 38, 25, 21], "600 K": [-3, -1, 14, 38], "900 K": [-35, -33, -15, 45]}, "c": {"300 K": [-20, -22, 16, null], "600 K": [-70, -66, -33, null], "900 K": [null, null, -123, null]}}, "conductivity_over_relaxation_time_1e18_per_ohm_m_s": {"300 K": [9.2, 9.5, 12, 15], "600 K": [11, 11, 11, 16], "900 K": [13, 13, 12, 16]}, "conductivity_over_relaxation_time_by_axis_1e18_per_ohm_m_s": {"a": {"300 K": [13, 14, 18, 22], "600 K": [15, 16, 17, 23], "900 K": [18, 18, 18, 23]}, "c": {"300 K": [0.81, 0.79, 0.71, null], "600 K": [0.92, 0.91, 0.84, null], "900 K": [1.5, 1.5, 1.2, null]}}, "undoped_seebeck_coefficient_microvolt_per_K": {"300 K": 36, "600 K": -6, "900 K": -40}, "undoped_seebeck_coefficient_with_scattering_by_density_of_states_microvolt_per_K": {"300 K": 15, "600 K": -26, "900 K": -36}, "undoped_seebeck_coefficient_by_axis_microvolt_per_K": {"a": {"300 K": 38, "600 K": -4, "900 K": -35}, "c": {"300 K": -20, "600 K": -71, "900 K": null}}, "undoped_conductivity_over_relaxation_time_1e18_per_ohm_m_s": {"300 K": 9.2, "600 K": 11, "900 K": 13}, "undoped_conductivity_over_relaxation_time_by_axis_1e18_per_ohm_m_s": {"a": {"300 K": 13, "600 K": 15, "900 K": 18}, "c": {"300 K": 0.81, "600 K": 0.92, "900 K": 1.5}}, "undoped_carriers_of_each_sign_per_cm3": {"300 K": 4.3e+19, "600 K": 7.6e+19, "900 K": 1.2e+20}, "fermi_level_below_the_valence_band_top_eV": {"300 K": [0.05, 0.06, 0.1, 0.39], "600 K": [0.04, 0.04, 0.09, 0.38], "900 K": [0.03, 0.04, 0.08, 0.36]}, "conductivity_mass_in_electron_masses": {"300 K": [0.21, 0.22, 0.33, 1.9], "600 K": [0.4, 0.41, 0.5, 1.8], "900 K": [0.62, 0.63, 0.71, 1.8]}, "seebeck_mass_in_electron_masses": {"300 K": [0.47, 0.47, 0.38, 0.72], "600 K": [0.45, 0.45, 0.41, 0.69], "900 K": [0.45, 0.45, 0.43, 0.64]}, "highest_power_factor_over_relaxation_time_1e10_W_per_m_K2_s": {"300 K": 1.3, "600 K": 2.5, "900 K": null}, "doping_at_that_power_factor_per_cm3": {"300 K": 3e+19, "600 K": 1e+21, "900 K": null}, "seebeck_coefficient_at_that_power_factor_microvolt_per_K": {"300 K": 36, "600 K": 40, "900 K": null}, "overlap_of_these_bands_eV": 0.21}, "ground_state": {"method": "r²SCAN+rVV10", "program": "dft", "energy_above_hull_meV_per_atom": null, "magnetic_order": "none"}, "notes_on_the_results": {"notes": ["The undoped crystal's own electrons and holes change the coefficient by 10 μV/K or more up to 10²⁰ per cm³ at 300 K, up to 10²⁰ at 600 K and up to 10²⁰ at 900 K, and the second set's often at heavier doping and lower temperature too. Those values, of which some even have their sign reversed, hang on the overlap, and on giving electrons and holes the same relaxation time. r²SCAN can close a real gap. HSE06 gives these bands no gap.", "The bands have an overlap of 0.21 eV, against a gap or overlap of under 0.05 eV without spin–orbit coupling. A narrow gap or an overlap can change much with the method, and these results with it.", "The sums count the calculated bands' states within 1.2 eV of the band edges, with BoltzTraP2's limit on the Fermi function's argument (fd._FD_XMAX) set to 60. For the second set, our script finds the mean squared velocity at each energy in bins of 0.005 meV, on up to eight randomly shifted k-meshes.", "BoltzTraP2 interpolated the bands from 1,345 k-points that symmetry leaves distinct, and misses further points near the edges by about 1 meV. The crystal's lattice planes lie up to 35.2 Å apart, so each k-point near a band edge was put on a line of 16 across the zone, at right angles to those planes. As a check, the sums were repeated with lines of half as many, and with a Fourier series that is smoother from one line to the next, and on a coarser mesh of the interpolated bands, each time with other random shifts. That changes the given tables of Seebeck coefficients and conductivities by 5% or less, with a coefficient's size taken as at least 86 μV/K and at most 500. Any that it changes by over 5%, or doesn't give, is null, as is an axis's coefficient wherever its conductivity is. So is any mass or power factor that rests on one, or itself changes by over 10%, or whose best doping isn't settled.", "If the real crystal has a gap, even HSE06 may leave it too narrow or closed, since the structure was relaxed without one, which can move the bonds that set it.", "The undoped values hang on the overlap, and the coefficient above all on the assumption that electrons and holes have the same relaxation time.", "The values without an axis are for grains of all orientations side by side. It can conduct under 5% as well along c as it does at best, so the coefficient there is of little use, and a few carriers of the other sign can set it.", "The highest power factor is sought among the dopings of 10¹⁷ to 10²¹ per cm³ that give the coefficient the carriers' own sign, and leave the Fermi level within 0.5 eV of the overlap. At 600 K it is still rising at one of those limits. At 300 and 600 K its coefficient is under 100 μV/K in size, so the carriers' own conduction of heat would leave a poor thermoelectric.", "The remaining notes are on the crystal's structure and ground state.", "The ground state's bands, in r²SCAN+rVV10, touch or overlap only slightly, and that functional can close a real gap.", "Spin–orbit coupling takes the ground state's density of states at the Fermi level from 0.01 to 0.07 per eV per atom."]}, "run_times": {"this_property": ["r²SCAN single point, 2 runs (17 atoms): 29 s (100 k-points) and 30 s (25 k-points) on 4 vCPUs.", "r²SCAN single point with band energies, 3 runs (17 atoms, 49 k-points): from 23 s (bands at 15 k-points) to 56 s (bands at 35 k-points) on 4 vCPUs (Intel Xeon), summing to 2.0 min.", "r²SCAN+SOC single point with band energies, 12 runs (17 atoms, 49 k-points): from 39 s (bands at 14 k-points) to 8.0 min (bands at 133 k-points) on 16 vCPUs, summing to 52 min.", "BoltzTraP2, band interpolation and Boltzmann transport, 2 runs (17 atoms, 20 bands, 1,345 irreducible k-points): 3.6 min each on 16 vCPUs (AMD EPYC).", "BoltzTraP2, band interpolation and Boltzmann transport, 2 runs (17 atoms, 20 bands): 20 s (677 irreducible k-points) and 2.1 min (1,345 irreducible k-points) on 4 vCPUs (Intel Xeon).", "Together these used 16 vCPU-hours."]}}